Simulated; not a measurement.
{"formula": "Ca5Ta4O15", "space_group": "P-3m1", "property": "large polarons", "method": {"name": "r²SCAN, by Fröhlich's model and Feynman's solution of it, from the band masses, the Born charges and the vibrations at Γ", "program": "dft", "known_error": "In our tests on six simple semiconductors and halides, the electrons' coupling lay within 20% of the value that follows from measurements in five (listed by Devreese, arXiv:cond-mat/0004497) and was half of it in CuCl (whose measured phonon we took from memory), and holes, edges of d or f bands and compounds of Pb, Bi or Po weren't tested."}, "notes": ["The values leave out spin–orbit coupling.", "The remaining notes are on the crystal's structure and ground state.", "In a wide-gap oxide of Ti, V, Nb, Ta, Mo or W, the gap in r²SCAN is typically 0 to 15% below the measured edge of absorption, by our tests.", "With spin–orbit coupling a gap in r²SCAN is usually too narrow, so it needn't be nearer the real one than the gap without."], "values": {"electron_frohlich_coupling": null, "electron_polaron_binding_meV": null, "electron_polaron_mass_m_e": null, "hole_frohlich_coupling": null, "hole_polaron_binding_meV": null, "hole_polaron_mass_m_e": null, "mean_longitudinal_polar_phonon_meV": null}, "structure": {"cell": {"a": 5.575, "c": 11.34}, "sites": [["Ca", "1a", 0, 0, 0], ["Ca", "2d", "1/3", "2/3", 0.2385], ["Ca", "2d", "1/3", "2/3", 0.5463], ["Ta", "2c", 0, 0, 0.319], ["Ta", "2d", "1/3", "2/3", 0.8951], ["O", "3e", 0.5, 0, 0], ["O", "6i", 0.1625, 0.8375, 0.8058], ["O", "6i", 0.1723, 0.8277, 0.3941]], "relaxed_in": "r²SCAN", "starting_structure": "a calculated one from the Materials Project"}, "ground_state": {"method": "r²SCAN", "program": "dft", "energy_above_hull_meV_per_atom": 90, "magnetic_order": "none"}, "notes_on_the_results": {"notes": ["A vibration at Γ is imaginary, at 187i cm⁻¹, so the crystal would distort. That vibration's kinetic energy is 100% O. The model can't be solved with that vibration. ε∞, which doesn't depend on the vibrations, is 4.30.", "The remaining notes are on the crystal's structure and ground state.", "Another structure of this formula, one built by analogy with a form of Sr₅Ta₄O₁₅, in space group P-3c1, lies 88 meV per atom below the crystal."]}, "run_times": {"this_property": ["r²SCAN DFPT Γ-point phonons, permittivity and Born charges with their ground state (24 atoms, 36 k-points, further k-points of its own for the field's response): 55 s on 16 vCPUs (Intel Xeon).", "r²SCAN single point with band energies, 2 runs (24 atoms, 36 k-points, bands at 56 k-points): 7 to 17 s each on 16 vCPUs.", "Together these used 21 vCPU-minutes."]}}